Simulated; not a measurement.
{"formula": "SrLa3Mn3CrO12", "space_group": "R3", "property": "refractive index and optical absorption", "method": {"name": "r²SCAN+U by independent particles, moved to HSE06's gap, without excitons, local fields, phonons or spin–orbit coupling", "program": "dft", "known_error": "We have no test on magnets, and in our tests on 54 other crystals with direct gaps over 1.2 eV, it missed the refractive index measured below the gap by 3% on average."}, "notes": ["In a magnet one shift for all transitions is crude, and those within an ion's own shell, which colour many such crystals, are missing. r²SCAN+U misplaces the f levels of La, so the transitions from or to them are unreliable.", "HSE06 can hold up moments and open a false gap in a compound that is really a metal, as many with one d electron or a mixed valence are.", "The onsets share the error of HSE06's gap. In our tests on 44 magnetic insulators of 3d metals, HSE06 missed the measured gap, mostly an edge of absorption, by 0.7 eV on average, and was usually too wide.", "Coordinates of k are in the reciprocal axes of the conventional cell.", "The remaining notes are on the crystal's structure and ground state.", "In our tests on oxides, the gap in r²SCAN with a U missed measured ones by 0.5 eV on average, and was about as often too wide as too narrow.", "r²SCAN+U can choose the wrong magnetic order, or give one to a crystal that really has none."], "values": {"refractive_index_at_long_wavelengths": 3.0, "electronic_permittivity": 8.98, "refractive_index_at_589_nm": 1.93, "refractive_index_at_589_nm_by_polarisation": {"across c": 1.68, "along c": 2.46}, "birefringence_at_long_wavelengths": 0.206, "birefringence_at_589_nm": 0.781, "abbe_number": null, "onset_of_direct_absorption_at_1_per_μm_eV": 1.17, "onset_above_band_gap_eV": 0.25, "onset_of_direct_absorption_at_10_per_μm_eV": 1.29, "direct_absorption_at_589_nm_per_μm": 34, "efficiency_of_an_ideal_solar_cell_0.5_μm_thick_by_direct_absorption_percent": 23.9}, "structure": {"cell": {"a": 5.517, "c": 26.697}, "sites": [["Sr", "3a", 0, 0, 0.0002], ["La", "3a", 0, 0, 0.252], ["La", "3a", 0, 0, 0.4993], ["La", "3a", 0, 0, 0.7481], ["Mn", "3a", 0, 0, 0.3752], ["Mn", "3a", 0, 0, 0.6252], ["Mn", "3a", 0, 0, 0.8744], ["Cr", "3a", 0, 0, 0.1249], ["O", "9b", 0.0033, 0.5577, 0.4999], ["O", "9b", 0.0103, 0.5451, 0.0012], ["O", "9b", 0.114, 0.3405, 0.085], ["O", "9b", 0.1169, 0.3399, 0.5806]], "relaxed_in": "r²SCAN+U (U = 1.7 eV on Mn and 1 eV on Cr)", "starting_structure": "a calculated one from the Alexandria database"}, "ground_state": {"method": "r²SCAN+U", "program": "dft", "energy_above_hull_meV_per_atom": 9, "magnetic_order": "ferrimagnetic"}, "notes_on_the_results": {"notes": ["Every transition is moved up by 0.49 eV, which makes the least direct gap 1.15 eV, as in HSE06. The band gap in HSE06 is 0.92 eV, and without phonons nothing is absorbed between the two.", "The transition across r²SCAN+U's least direct gap, at a point near k = (0.59, −0.18, 0.5), is weak: its Kane energy 2|p|²/m is 0.07 eV, as a mean over polarisations (0.10 across c and 0.00 along c). The first transition at that point whose mean Kane energy is 1 eV or more lies 0.43 eV higher.", "The polarisations' onsets lie close together: their spread, from where one reaches 1 per μm to where all do, is 0.06 eV.", "Up to 8 eV, the mean ε₂, smoothed, has peaks of 11 at 1.8 eV, 2.4 at 3.8 eV and 5.1 at 6.5 eV.", "Light of 589 nm lies above the direct gap, so the index there is the real part of a complex one, which we haven't tested and which can change fast with the wavelength. The mean index doesn't rise from 656 nm to 486, where it is 2.84 and 1.76, so it has no Abbe number.", "Sunlight (AM1.5G) offers 52.1 mA/cm² above the band gap of 0.92 eV, of which a film 500 nm thick on a mirror, with no reflection at its front, absorbs 41.6 by direct transitions. With only the radiative loss of a perfect absorber with that gap, a film's efficiency would be 23.9%."]}, "run_times": {"this_property": ["HSE06 single point with band energies (20 atoms, 32 k-points, bands at 3 k-points, spin-polarised): 2.0 min on 16 vCPUs (AMD EPYC).", "PBEsol+U single point (20 atoms, 16 k-points, spin-polarised): 13 s on 4 vCPUs (AMD EPYC).", "HSE06 single point (20 atoms, 32 k-points, spin-polarised): 1.7 min on 16 vCPUs (AMD EPYC).", "r²SCAN+U single point with independent-particle optics, 2 runs (20 atoms, 196 k-points, spin-polarised): 91 s (1 k-point for the optics, 87 empty bands) and 21 min (115 empty bands) on 16 vCPUs.", "Together these used 7.1 vCPU-hours."]}}